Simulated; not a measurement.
{"formula": "Na3AlP2", "space_group": "Ibam", "property": "surface energy and band edges", "of": {"face": "(0 1 0)", "termination": "Na, with P at 1.18 Å beneath it as cut"}, "method": {"name": "r²SCAN on a slab, with HSE06 for the band edges that are marked so", "program": "dft", "known_error": "In our tests on ten faces, ionisation energies were on average 0.4 eV off in HSE06 and 0.8 in r²SCAN, and up to 1.1 and 1.7 too low (MgO), and seven faces' affinities 0.3 and 0.4 eV off on average, and up to 0.9 and 1.2; the surface energy is untested."}, "notes": ["The band edges are the crystal's own, and leave out the face's states in the gap.", "The cut breaks 9.9 Na–P (2.85 Å) bonds per nm², for the two new faces together.", "The slab is bare and stoichiometric. A learned potential (PET-OMat) chose its cut and starting positions, from which r²SCAN relaxed it, with its middle held. A reconstruction may have been missed.", "The remaining notes are on the crystal's structure and ground state.", "The gap in r²SCAN is typically 20 to 30% too narrow, by our tests."], "caution": "Some of these results are doubtful; see the notes after them.", "values": {"surface_energy_J_per_m2": 0.37, "ionisation_energy_eV": 2.82, "electron_affinity_eV": 0.95, "ionisation_energy_hse06_eV": 3.1, "electron_affinity_hse06_eV": 0.91, "gap_at_face_eV": 1.76, "empty_surface_states_below_conduction_bottom_eV": 0.12, "tensile_surface_stress_averaged_over_directions_N_per_m": 0.7, "outer_atoms_move_out_from_slab_middle_A": {"Na": -0.16}}, "structure": {"cell": {"a": 6.758, "b": 13.198, "c": 6.003}, "sites": [["Na", "4a", 0, 0, 0.25], ["Na", "8j", 0.1881, 0.3091, 0], ["Al", "4b", 0.5, 0, 0.25], ["P", "8j", 0.1975, 0.6013, 0]], "relaxed_in": "r²SCAN", "starting_structure": "a measured one from the Crystallography Open Database", "slab": {"atoms": 36, "thickness_A": 19.8, "surface_cell": {"a": 6.0, "b": 6.76, "gamma": 90.0}}}, "ground_state": {"method": "r²SCAN", "program": "dft", "energy_above_hull_meV_per_atom": 0, "magnetic_order": "none"}, "notes_on_the_results": {"notes": ["The lowest of the face's empty states lies only 1.07 eV under the vacuum level, and so may reach well outside the face."]}, "run_times": {"this_property": ["The learned potential PET-OMat, first guess at the structure, which DFT may not use (12 atoms): 10 s on 4 vCPUs (AMD EPYC).", "The learned potential PET-OMat, screening and relaxations of candidate slabs, 3 runs (at most 128 atoms): from 80 s (1 face) to 5.9 min (12 faces) on 16 vCPUs (AMD EPYC), summing to 8.7 min.", "r²SCAN relaxation in a fixed cell, 7 runs (cell with vacuum): from 8 s (24 atoms, 9 k-points, 4 steps) to 30 s (36 atoms, 6 k-points, 9 steps) on 16 vCPUs (AMD EPYC), summing to 2.0 min.", "r²SCAN single point, 7 runs: from 8 s (12 atoms, 48 k-points) to 24 s (36 atoms, 12 k-points, cell with vacuum) on 4 vCPUs, summing to 95 s.", "r²SCAN single point, 6 runs (cell with vacuum): from 10 s (36 atoms, 4 k-points) to 24 s (60 atoms, 9 k-points) on 16 vCPUs (AMD EPYC), summing to 86 s.", "r²SCAN single point with band energies, 3 runs (cell with vacuum): from 19 s (36 atoms, 12 k-points, bands at 16 k-points) to 55 s (60 atoms, 9 k-points, bands at 17 k-points) on 16 vCPUs (AMD EPYC), summing to 1.7 min.", "r²SCAN single point with band energies (12 atoms, 32 k-points, bands at 1 k-point): 7 s on 4 vCPUs (AMD EPYC).", "HSE06 single point with band energies (12 atoms, 32 k-points, bands at 3 k-points): 13 s on 16 vCPUs (AMD EPYC).", "HSE06 single point, 3 runs (4 k-points, cell with vacuum): from 16 s (24 atoms) to 43 s (36 atoms) on 16 vCPUs (AMD EPYC), summing to 80 s.", "Together these used 4.2 vCPU-hours.", "These runs were for 4 cuts of its faces together."]}}